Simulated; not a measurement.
{"material": "amorphous Al₈₀Sc₁₂La₈ oxide", "family": "amorphous high-κ oxides", "design": {"base": "Al", "second": "La", "second_percent": 8, "third": "Sc", "third_percent": 12, "fourth": null, "fourth_percent": 0, "nitrogen": 0}, "nominal_atomic_percent": {"Al": 32.0, "La": 3.2, "O": 60.0, "Sc": 4.8}, "method": "One cell of this glass, which learned potentials quenched from the melt and DFT then relaxed. One cell's values scatter about the glass's. Springs kept the hot anions from pairing. So fast a quench leaves more disorder than a real glass has, and the composition may really crystallise or unmix. VASP then calculated the cells in r²SCAN+rVV10 at one k-point, without spin. A cell counts as relaxed if no force is over 0.15 eV/Å. A learned potential proposes how the ions follow a strain or a field, and directions in which it slides are pinned. That can leave one cell's modulus a fifth too high. The moduli are Voigt's averages, an upper bound. Neighbours are counted within 1.32 times the cation's usual distance to its three nearest anions, and their means are over the cations. The mean bond length averages each kind of bond's median. The formation energy is from the elements' crystals and molecules, whose runs had their own cutoff and k-meshes, with no correction. The electrons' responses are plain r²SCAN's. The spectrum is of independent electrons on a finer mesh, with the empty bands raised by HSE06's shift. Tauc's line is fitted where α is 30,000 to 200,000 per cm, and no gap is given where it ends well below the cells' lowest transitions. The index is at 633 nm, from ε∞ in a finite field, with that spectrum's dispersion.", "check_against_measurements": {"summary": "Against measurements on dense films and bulk glasses of oxides and oxynitrides, this method's mean error, and its root-mean-square error in a change, were: density 1% low and 5% (45 cases); Young's modulus 18% low and 21% (29 cases); index 1% high and 3% (34 cases); dielectric constant κ 3% low and 37% (76 cases); Tauc gap 13% low and 23% (31 cases, and 1 with no value). Over amorphous materials of all sorts, they were 1% high and 2% for 50 bond lengths, and 1% high and 13% for 53 coordination numbers. No formation energy or thermal conductivity was compared.", "properties": {"density": {"bar": "met", "least_change_taken_as_resolved": "12%"}, "Young's modulus": {"bar": "missed, with an error in a change of 21% (23% among films), against a bar of 11% and 64% for predicting no change", "least_change_taken_as_resolved": "26%"}, "refractive index": {"bar": "missed, with an error in a change of 4.1% among films, against a bar of 3.5% and 19% for predicting no change", "least_change_taken_as_resolved": "7%"}, "dielectric constant κ": {"bar": "missed, with an error in a change of 37% (45% among films), against a bar of 15% and 90% for predicting no change", "least_change_taken_as_resolved": "57%"}, "Tauc gap": {"bar": "missed, with an error in a change of 23%, against a bar of 9% and 39% for predicting no change", "least_change_taken_as_resolved": "26%"}, "mean bond length": {"bar": "missed, with an error in a change of 2.7% among films, against a bar of 2% and 22% for predicting no change", "least_change_taken_as_resolved": "4%"}, "mean coordination number": {"bar": "missed, with an error in a change of 13% (15% among films), against a bar of 10% and 69% for predicting no change", "least_change_taken_as_resolved": "17%"}}}, "atoms_in_the_cell": {"Al": 32, "La": 3, "O": 60, "Sc": 5}, "density_g_per_cm3": 3.612, "youngs_modulus_gpa": 141.956, "mean_coordination": 4.9, "mean_bond_length_angstrom": 1.939, "formation_energy_ev_per_atom": -3.348, "static_dielectric_constant": 10.918, "refractive_index": 1.77, "tauc_gap_ev": 6.181, "bulk_modulus_gpa": 116.743, "shear_modulus_gpa": 54.71, "electronic_dielectric_constant": 3.077, "hse06_gap_between_levels_at_gamma_ev": 5.546, "failures": [], "structure_from_the_learned_potential": {"cubic_cell_side_angstrom": 10.439, "positions_angstrom": {"Al": [[6.182, 5.479, 4.611], [3.275, 5.076, 9.584], [0.471, 6.907, 1.815], [8.147, 7.659, 5.279], [7.391, 8.049, 8.494], [1.248, 4.067, 2.89], [9.943, 9.339, 4.048], [7.809, 3.397, 2.73], [3.489, 7.676, 1.018], [7.793, 0.193, 5.609], [5.844, 7.824, 2.92], [7.665, 0.273, 2.764], [10.127, 1.693, 4.15], [4.415, 4.864, 1.947], [2.826, 2.376, 5.015], [8.848, 5.235, 8.082], [4.597, 3.63, 7.132], [7.921, 1.199, 0.186], [9.746, 4.388, 0.612], [5.194, 2.653, 10.277], [4.948, 8.964, 9.054], [2.886, 7.679, 6.738], [5.243, 8.669, 5.701], [2.738, 9.853, 4.157], [5.553, 6.167, 7.656], [5.845, 2.318, 4.615], [8.363, 8.359, 0.988], [8.929, 4.327, 5.367], [2.596, 0.0, 7.14], [8.326, 2.523, 8.381], [0.646, 6.411, 4.838], [4.638, 10.043, 1.696]], "La": [[0.832, 10.143, 1.245], [6.836, 5.701, 0.195], [10.012, 10.197, 7.857]], "O": [[1.2, 9.285, 3.648], [9.728, 8.167, 2.113], [2.983, 4.151, 2.655], [7.945, 1.149, 7.197], [0.078, 5.959, 0.395], [9.112, 3.155, 4.047], [0.148, 4.859, 5.536], [4.116, 10.083, 7.949], [0.267, 9.098, 9.695], [7.679, 1.914, 1.791], [2.106, 6.455, 5.79], [8.126, 8.467, 6.901], [2.593, 6.568, 8.495], [9.641, 0.476, 2.945], [5.354, 5.918, 3.055], [8.639, 3.772, 7.05], [9.274, 1.466, 9.509], [7.35, 6.124, 7.958], [4.129, 9.097, 0.161], [1.721, 8.909, 7.218], [8.385, 4.686, 1.709], [2.646, 0.678, 5.484], [0.838, 5.831, 3.162], [7.963, 5.804, 5.062], [1.516, 1.103, 7.948], [6.099, 10.116, 6.04], [7.033, 7.461, 1.68], [3.195, 0.176, 2.622], [4.69, 7.598, 7.011], [8.146, 9.284, 4.302], [6.263, 7.569, 4.714], [3.582, 8.74, 5.203], [2.959, 3.53, 6.353], [7.204, 1.244, 4.262], [1.842, 4.171, 8.92], [4.76, 4.841, 8.555], [4.186, 8.231, 2.483], [2.04, 1.406, 0.542], [0.377, 3.429, 1.554], [10.325, 6.104, 7.92], [4.412, 2.297, 8.571], [5.375, 5.118, 6.166], [3.583, 3.511, 0.182], [5.723, 7.356, 9.158], [1.774, 7.758, 0.991], [3.951, 6.026, 0.598], [6.821, 2.159, 9.48], [5.612, 2.425, 6.339], [1.31, 2.56, 4.005], [9.935, 7.708, 4.942], [6.101, 9.745, 2.663], [5.737, 3.886, 1.169], [6.572, 9.682, 8.871], [8.783, 4.17, 9.516], [4.232, 2.263, 3.944], [8.439, 7.631, 9.839], [6.6, 3.807, 3.995], [4.899, 1.238, 0.912], [9.784, 0.437, 5.414], [8.132, 10.082, 0.988]], "Sc": [[3.331, 2.143, 1.903], [0.775, 7.238, 9.348], [1.516, 5.005, 7.125], [2.4, 2.291, 9.282], [5.85, 0.883, 7.73]]}}, "structure_relaxed_by_dft": {"cubic_cell_side_angstrom": 10.425, "positions_angstrom": {"Al": [[6.169, 5.478, 4.609], [3.269, 5.072, 9.58], [0.468, 6.908, 1.814], [8.135, 7.65, 5.269], [7.381, 8.037, 8.482], [1.243, 4.062, 2.896], [9.926, 9.29, 3.995], [7.796, 3.392, 2.722], [3.479, 7.669, 1.029], [7.787, 0.181, 5.6], [5.837, 7.821, 2.922], [7.651, 0.273, 2.762], [10.111, 1.681, 4.153], [4.407, 4.866, 1.962], [2.822, 2.365, 5.01], [8.838, 5.238, 8.068], [4.599, 3.625, 7.124], [7.91, 1.203, 0.184], [9.745, 4.382, 0.606], [5.19, 2.654, 10.264], [4.944, 8.96, 9.057], [2.886, 7.652, 6.75], [5.229, 8.657, 5.698], [2.734, 9.827, 4.142], [5.542, 6.151, 7.651], [5.844, 2.317, 4.61], [8.354, 8.352, 0.981], [8.914, 4.319, 5.351], [2.596, 10.41, 7.119], [8.314, 2.53, 8.364], [0.655, 6.399, 4.831], [4.631, 10.035, 1.698]], "La": [[0.821, 10.146, 1.228], [6.827, 5.691, 0.202], [9.998, 10.204, 7.838]], "O": [[1.203, 9.251, 3.623], [9.709, 8.167, 2.127], [2.976, 4.142, 2.653], [7.932, 1.147, 7.189], [0.071, 5.962, 0.394], [9.101, 3.146, 4.033], [0.153, 4.843, 5.524], [4.11, 10.065, 7.944], [0.227, 9.087, 9.69], [7.659, 1.91, 1.787], [2.111, 6.438, 5.785], [8.114, 8.471, 6.889], [2.604, 6.552, 8.472], [9.624, 0.472, 2.939], [5.346, 5.922, 3.056], [8.621, 3.771, 7.035], [9.265, 1.474, 9.493], [7.337, 6.121, 7.941], [4.123, 9.087, 0.172], [1.718, 8.883, 7.235], [8.386, 4.678, 1.707], [2.639, 0.666, 5.467], [0.845, 5.828, 3.153], [7.951, 5.799, 5.051], [1.523, 1.106, 7.917], [6.088, 10.103, 6.029], [7.028, 7.456, 1.685], [3.191, 0.189, 2.618], [4.688, 7.576, 6.999], [8.134, 9.268, 4.28], [6.256, 7.561, 4.714], [3.565, 8.729, 5.213], [2.954, 3.51, 6.358], [7.198, 1.241, 4.259], [1.828, 4.177, 8.919], [4.755, 4.826, 8.555], [4.172, 8.228, 2.499], [2.054, 1.392, 0.523], [0.395, 3.424, 1.542], [10.319, 6.099, 7.908], [4.415, 2.289, 8.556], [5.365, 5.106, 6.163], [3.573, 3.5, 0.174], [5.71, 7.348, 9.147], [1.765, 7.759, 0.98], [3.931, 6.018, 0.608], [6.816, 2.174, 9.468], [5.616, 2.424, 6.333], [1.304, 2.552, 4.005], [9.92, 7.686, 4.929], [6.093, 9.735, 2.657], [5.719, 3.884, 1.175], [6.572, 9.673, 8.872], [8.779, 4.173, 9.5], [4.231, 2.26, 3.944], [8.422, 7.603, 9.83], [6.589, 3.807, 3.983], [4.896, 1.234, 0.906], [9.763, 0.429, 5.41], [8.124, 10.072, 0.98]], "Sc": [[3.324, 2.146, 1.892], [0.782, 7.242, 9.331], [1.518, 4.984, 7.113], [2.399, 2.29, 9.258], [5.844, 0.884, 7.72]]}}, "run_times": ["melt and quench on the learned potential PET-MAD-S 1.6 (with VASP's single points, to correct its pressure), 6 runs (100 atoms): 5,769 to 7,380 s each on 4 vCPUs (AMD EPYC).", "r²SCAN+rVV10 relaxation in VASP, 6 runs (100 atoms): 252 to 2,231 s each on 16 vCPUs (AMD EPYC, Intel Xeon).", "r²SCAN response to a field in VASP, 4 runs (100 atoms): 894 to 1,821 s each on 16 vCPUs (AMD EPYC, Intel Xeon).", "r²SCAN+rVV10 force constants in VASP, 4 runs (100 atoms): 714 to 1,016 s each on 16 vCPUs (AMD EPYC).", "r²SCAN+rVV10 elastic constants in VASP, 6 runs (100 atoms): 773 to 1,970 s each on 16 vCPUs (AMD EPYC, Intel Xeon).", "HSE06 levels in VASP, 4 runs (100 atoms): 121 to 215 s each on 16 vCPUs (AMD EPYC, Intel Xeon).", "r²SCAN optical spectrum in VASP, 4 runs (100 atoms): 420 to 864 s each on 16 vCPUs (AMD EPYC, Intel Xeon)."]}